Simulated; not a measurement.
{"formula": "Li4CrO4", "space_group": "Cmcm", "property": "relaxed structure and formation energy", "method": {"name": "r²SCAN+U (U = 1 eV on Cr)", "program": "dft", "known_error": "On oxides and halides with a U in our tests, it missed measured formation enthalpies by 0.03 eV per atom and volumes by 1% on average. Its competing phases and elements may have used any of our builds. Put on one zero, their energies agreed within 0.13 meV per atom in nine of ten, but about one magnetic run in fifty ended in another state."}, "notes": ["A learned potential took the relaxation's first steps, and DFT finished it. No distortion of lower symmetry was looked for, except any that an order of spins or orbitals brings, so the crystal may be unstable against one.", "The hull is built from a list of measured and predicted phases of these elements, in the same method. Most of those were relaxed by a learned potential and then loosely by DFT, which in a few left the potential's cell as it was.", "The energies of the metals with a U, and of O₂, F₂ and Cl₂, each have a shift that is fitted to measured formation enthalpies.", "A label such as Li1 counts that element's sites, in the structure's order.", "The formation energy is relative to bcc Li, Cr's fitted energy and O₂'s fitted energy.", "The relaxed crystal is itself among the listed phases, one from the Materials Project.", "In our tests on oxides, the gap in r²SCAN with a U missed measured ones by 0.5 eV on average, and was about as often too wide as too narrow.", "r²SCAN+U can choose the wrong magnetic order, or give one to a crystal that really has none."], "caution": "Some of these results are doubtful; see the notes after them.", "structure": {"cell": {"a": 7.798, "b": 7.312, "c": 6.056}, "sites": [["Li", "8e", 0.1605, 0, 0], ["Li", "8g", 0.1476, 0.2733, 0.25], ["Cr", "4c", 0, 0.6603, 0.25], ["O", "8f", 0, 0.2039, 0.505], ["O", "8g", 0.1968, 0.5373, 0.25]], "relaxed_in": "r²SCAN+U (U = 1 eV on Cr)", "before_relaxation": {"source": "a calculated one from the Materials Project", "space_group": "Cmcm", "cell": {"a": 7.794, "b": 7.283, "c": 6.045}, "sites": [["Li", "8e", 0.1605, 0, 0], ["Li", "8g", 0.1478, 0.2726, 0.25], ["Cr", "4c", 0, 0.66, 0.25], ["O", "8f", 0, 0.2038, 0.504], ["O", "8g", 0.1974, 0.5369, 0.25]]}}, "values": {"formation_energy_eV_per_atom": -2.162, "energy_above_hull_meV_per_atom": 17, "band_gap_eV": 1.77, "gap_is_direct": false, "least_direct_gap_eV": 1.97, "density_g_per_cm3": 2.76, "volume_Å3_per_atom": 9.59, "magnetic_order": "ferromagnetic", "kind_of_order_is_decided_in_this_method": false, "net_moment_μB_per_formula_unit": 2.0, "dimensions_of_bonding": 3, "is_polar": false, "nearest_neighbours_Å": {"Cr–O": 1.78, "Li–O": 1.9}, "neighbours": {"Li1": "4 O (2 at 1.90 and 2 at 1.95 Å) [LiO₄ tetrahedron, angles 100 to 118°]", "Li2": "4 O (1 at 1.97, 2 at 1.99 and 1 at 2.11 Å) [LiO₄, with angles of 97, 102, 111 and 134°]", "Cr": "4 O (2 at 1.78 and 2 at 1.79 Å) [CrO₄ tetrahedron, angles 106 to 119°]", "O1": "1 Cr at 1.79 Å and 4 Li (2 at 1.95 and 2 at 1.99 Å)", "O2": "1 Cr at 1.78 Å and 4 Li (2 at 1.90, 1 at 1.97 and 1 at 2.11 Å)"}, "shortest_distances_of_other_pairs_Å": {"Li–Li": 2.3, "Li–Cr": 2.87, "Cr–Cr": 3.83}, "lowest_mixture_of_other_formulas": [{"formula": "Li3CrO4", "space_group": "Pmn2_1", "share_of_atoms": 0.444, "formation_energy_eV_per_atom": -2.174, "structure_is_from": "the Materials Project"}, {"formula": "Li2O", "space_group": "Fm-3m", "share_of_atoms": 0.333, "formation_energy_eV_per_atom": -2.031, "structure_is_from": "the Materials Project"}, {"formula": "LiCrO2", "space_group": "R-3m", "share_of_atoms": 0.222, "formation_energy_eV_per_atom": -2.41, "structure_is_from": "the Materials Project"}], "energy_above_that_mixture_meV_per_atom": 17}, "notes_on_the_results": {"notes": ["Another state ties with parallel spins, which are shown by convention.", "The lowest orders that were compared lie within 1 meV per magnetic atom of each other, so in this method the crystal would order only below about 10 K, if at all, unless other pairs of spins couple more strongly.", "Through its 4 O, each Li shares edges with 3 Li, and corners with 6 Li (Li–O–Li 88 to 156°) and 4 Cr. Through its 4 O, Cr shares corners with 16 Li.", "Another structure of this formula, one from the Materials Project in space group P-1, lies 6 meV per atom above the crystal.", "The magnetic order is undecided, since the lowest states are too close to rank with confidence.", "The gap depends on the order: in r²SCAN+U and on the same k-points, another state, with opposed spins and no net moment, has a gap that is 0.36 eV wider.", "Occupations of the d shells' natural orbitals, out of 1 for each spin, with U = 1 eV on Cr: Cr, majority 0.98 × 2, 0.37, 0.36, 0.35 and minority 0.30, 0.29, 0.28, 0.19, 0.18.", "The electrons with a U may settle in several states, and this is the lowest that a search found in this cell.", "The band gap is indirect, from the zone-boundary point k = (1, 0, 0) to Γ. Both edges of the gap belong to the majority spin. The least direct gap within one spin lies at a point near k = (0, 0.33, 0). Here k is in the reciprocal axes of the conventional cell."]}, "run_times": {"relaxation_and_ground_state": ["The learned potential PET-OMat, first guess at the structure, which DFT may not use (18 atoms): 10 s on 4 vCPUs (AMD EPYC).", "r²SCAN+U single point, 9 runs (18 atoms): from 6 s (60 k-points, light settings) to 13 s (60 k-points, spin-polarised, light settings) on 4 vCPUs, summing to 92 s.", "r²SCAN+U single point, 10 runs (spin-polarised): from 5 s (36 atoms, 32 k-points, light settings) to 30 s (36 atoms, 108 k-points) on 16 vCPUs, summing to 1.8 min.", "r²SCAN+U search for the lowest filling of the orbitals, 2 runs (18 atoms, 3×3×3 k-mesh, spin-polarised, light settings): 5 to 13 s each on 4 vCPUs.", "r²SCAN+U relaxation (18 atoms, 60 k-points, spin-polarised, 5 steps): 11 s on 16 vCPUs (Intel Xeon).", "r²SCAN+U single point with band energies, 3 runs (18 atoms, 216 k-points, spin-polarised): from 9 s (bands at 63 k-points) to 15 s (bands at 7 k-points) on 16 vCPUs, summing to 36 s.", "Together these used 49 vCPU-minutes."]}}